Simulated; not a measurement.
{"formula": "Ni3In", "space_group": "Pm-3m", "property": "surface energy and work function", "of": {"face": "(1 1 0)", "termination": "half a plane of Ni, with NiIn at 1.31 Å beneath it as cut"}, "method": {"name": "r²SCAN on a slab", "program": "dft", "known_error": "In our r²SCAN tests on four faces of Fe and Ni, work functions were 0.25 to 1.0 eV too low, and Fe's mean surface energy matched measurement; other magnets' are untested."}, "notes": ["The slab was started in the crystal's magnetic order, and no other was tried at the face.", "The surface stress is rough: in our test on one face of a metal, it went from 0.8 to 1.9 N/m with the mesh and the thickness.", "The moments are sizes, for each element's outermost atoms, however deep those lie. Each is within a sphere whose radius is about 0.4 of its atom's shortest bond, so a change in that bond at the face changes the value by that alone.", "The cut leaves half of one plane on each side, and a face that ends in a whole plane can have very different values.", "The cut breaks 31.0 Ni–In (2.62 Å) and 31.0 Ni–Ni (2.62 Å) bonds per nm², for the two new faces together.", "The slab is bare and stoichiometric. A learned potential (PET-OMat) chose its cut and starting positions, from which r²SCAN relaxed it. A reconstruction may have been missed, and no other thickness was tried.", "The remaining notes are on the crystal's structure and ground state.", "A real form can lie above another if it is made at high pressure or temperature. DFT can also misrank two forms, as r²SCAN puts rutile above anatase, and hcp Co above bcc.", "r²SCAN can give a metal moments that are too large, or that the real one lacks, and can choose the wrong order."], "caution": "The crystal's structure or ground state is in some doubt; see the notes after the results.", "structure": {"cell": {"a": 3.699}, "sites": [["Ni", "3c", 0, 0.5, 0.5], ["In", "1a", 0, 0, 0]], "relaxed_in": "r²SCAN", "starting_structure": "a calculated one from the Materials Project", "slab": {"atoms": 32, "thickness_A": 10.5, "surface_cell": {"a": 5.23, "b": 7.4, "gamma": 90.0}}}, "values": {"surface_energy_J_per_m2": 1.66, "work_function_eV": 4.32, "tensile_surface_stress_averaged_over_directions_N_per_m": 1.8, "outer_atoms_move_out_from_slab_middle_A": {"Ni": -0.36}, "moment_within_spheres_of_topmost_atoms_μB": {"Ni": 0.58}, "their_moment_within_spheres_in_the_crystal_μB": {"Ni": 0.36}}, "ground_state": {"method": "r²SCAN", "program": "dft", "energy_above_hull_meV_per_atom": 71, "magnetic_order": "ferromagnetic"}, "notes_on_the_results": {"notes": ["Another cut of this face gives 1.83 J/m², as the mean of its two sides.", "The remaining notes are on the crystal's structure and ground state.", "Another structure of this formula, one from the Materials Project in space group P6_3/mmc, lies 20 meV per atom below the crystal."]}, "run_times": {"this_property": ["The learned potential PET-OMat, first guess at the structure, which DFT may not use (4 atoms): 8 s on 4 vCPUs (AMD EPYC).", "The learned potential PET-OMat, screening and relaxations of candidate slabs, 3 runs (at most 96 atoms): from 22 s (1 face) to 77 s (8 faces) on 16 vCPUs, summing to 2.2 min.", "r²SCAN relaxation in a fixed cell, 4 runs (spin-polarised, cell with vacuum): from 21 s (20 atoms, 49 k-points, 5 steps) to 55 s (32 atoms, 35 k-points, 4 steps) on 16 vCPUs, summing to 2.2 min.", "r²SCAN single point, 5 runs (spin-polarised): from 20 s (12 atoms, 225 k-points, cell with vacuum) to 1.7 min (32 atoms, 88 k-points, cell with vacuum) on 16 vCPUs, summing to 3.8 min.", "r²SCAN single point, 3 runs (4 atoms, spin-polarised): from 21 s (4,050 k-points) to 72 s (4,125 k-points) on 4 vCPUs (AMD EPYC), summing to 2.4 min.", "Together these used 2.4 vCPU-hours.", "These runs were for 4 cuts of its faces together."]}}